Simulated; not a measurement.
{"reaction": "LaCp2Ph → LaCp2 + Ph", "what": "Loss of Ph from bis(cyclopentadienyl)(phenyl)lanthanum as a radical, in the gas", "ligands": {"Cp": "cyclopentadienyl", "Ph": "phenyl"}, "about": "Each species is calculated as one uncharged molecule in vacuum, in its lowest form found, whatever its form in a real solid, liquid or vapour. Molecules are chosen to fill series, and some have never been made.", "series": ["Loss of Ph from MCp2Ph as a radical, in the gas", "Loss of X from LaCp2X as a radical, in the gas", "Loss of Ph from LaPhZ2 as a radical, in the gas"], "method": {"program": "The DFT code, in Gaussian basis sets, with all electrons and scalar relativity (X2C).", "structures": "Shapes, conformers and spins were searched with the learned potential OrbMol-v2. The lowest few of each spin were then relaxed in PBE0-D3(BJ), which also gave the harmonic vibrations. That used x2c-TZVPPall on C and H, and the energies' basis on other atoms.", "energies": "Single points on those structures, each with a search for lower electronic states, in x2c-TZVPPall (quadruple zeta from K on) with added diffuse functions, and with no counterpoise correction. Open shells are unrestricted, and so is a singlet where that lowers it. Each species has the spin that is lowest in ωB97M-V, which is the main method. ωB97M(2) is a double hybrid. Its second-order term can fail badly for a partly filled d shell, above all in the first row.", "CCSD(T)": "On restricted Hartree–Fock orbitals, in x2c-TZVPPall, plus MP2's change on going to x2c-QZVPPall with added diffuse functions. Hf to Hg instead have cc-pwCVTZ-PP and cc-pwCVQZ-PP, with core potentials. The valence is correlated, with any shells just under it, and the rest is frozen. It isn't extrapolated to a complete basis.", "thermal_terms": "An ideal gas at 1 bar, of rigid rotors with PBE0-D3(BJ)'s unscaled harmonic vibrations. The entropy of modes under about 100 cm⁻¹ is damped by Grimme's formula. Only one conformer counts, so entropies and free energies of floppy molecules are rough. All the methods share these terms, and the spin–orbit shift.", "charges_and_bond_orders": "Intrinsic charges and spin populations come from the DFT code's own form of intrinsic atomic orbitals, and bond orders are Wiberg–Mayer indices in similar orbitals.", "spin_orbit_coupling": "Its shift is that of self-consistent two-component PBE0, in a triple-zeta basis with spin–orbit core potentials on heavy atoms. A light degenerate radical has its first-order lowering instead, and a free F, Cl or Br atom has its hydride's shift plus that lowering (an atom's from the DFT code's built-in PBE atom)."}, "check_against_measurements": "This reaction counts as unchecked, as the check had too few cases like it. On 30 measured transition metals' bond enthalpies (nearly all to F, Cl or methyl, and none of them to Zr or Hf), ωB97M-V is off by a mean of 18 kJ/mol (4.8%), and passes the marks that were set beforehand.", "check_of_the_search": "Of 139 random reactions that were searched again, with 2.5 times the effort and other random starts, 0 of 263 species and 2 of 32 saddles came out over 4 kJ/mol lower. The largest fall in a barrier was 41 kJ/mol (13%). The reaction enthalpies moved by a mean of 0.1 kJ/mol (0.04%). That leaves out 1 whose repeat hadn't ended.", "doubts": ["Some of these results are doubtful; see the notes after them."], "products_less_reactants": {"enthalpy_at_298_K_kJ_per_mol": {"ωB97M-V": 337.0, "PBE0-D3(BJ)": 311.5, "r²SCAN-D4": 299.5, "ωB97M(2)": 331.7, "CCSD(T)": 335.6}, "its_parts_kJ_per_mol": {"ωB97M-V electronic energy": 342.9, "spin–orbit shift": -0.1, "PBE0-D3(BJ) zero-point energy": -4.0, "heating to 298 K": -1.8}, "ωB97M-V_Gibbs_energy_at_1_bar_kJ_per_mol": {"298 K": 283, "500 K": 243, "700 K": 203}, "D3(BJ)_dispersion's_part_of_PBE0's_value_kJ_per_mol": 18.9}, "the_broken_bond_in_PBE0-D3(BJ)": {"ligand": "Ph", "distances_Å": {"La–C": 2.447}, "bond_order": 0.77, "relaxed_force_constant_N_per_m": 136, "ligand's_intrinsic_charge_e": -0.36, "ligand's_Bader_charge_e": -0.63, "electronic_energy_to_part_the_unrelaxed_fragments_kJ_per_mol": 340, "their_relaxation_afterwards_kJ_per_mol": {"the rest": -2, "the ligand": -21}}, "ceilings_on_the_rate": {"method": "A rough ceiling, as no path was searched: the equilibrium constant, times the rate at which the two products would rejoin if every collision of hard spheres 5 Å across did so, and at most kT/h. A barrier to rejoining, a change of spin or the need to line up makes the real rate lower, perhaps by powers of ten. It's the forward rate alone, in the high-pressure limit, so a small molecule at a reactor's pressure can be far slower, and a surface far faster. The rates aren't checked against measurements, and an error of 10 kJ/mol changes one 8-fold at 300 °C. The methods share their entropies, whose error can be tenfold too, and isn't in the spread.", "200 °C": {"log10_of_the_rate_per_s": {"ωB97M-V": -17.7, "PBE0-D3(BJ)": -14.9, "r²SCAN-D4": -13.5, "ωB97M(2)": -17.1, "CCSD(T)": -17.5}, "spread_across_methods_in_powers_of_ten": 4.1, "in_ωB97M-V": {"set_by": "the products' parting", "ΔH_kJ_per_mol": 335, "log10_of_the_prefactor_of_exp(−ΔH/RT)_per_s": 19.3}}, "300 °C": {"log10_of_the_rate_per_s": {"ωB97M-V": -11.1, "PBE0-D3(BJ)": -8.8, "r²SCAN-D4": -7.7, "ωB97M(2)": -10.7, "CCSD(T)": -11.0}, "spread_across_methods_in_powers_of_ten": 3.4, "in_ωB97M-V": {"set_by": "the products' parting", "ΔH_kJ_per_mol": 333, "log10_of_the_prefactor_of_exp(−ΔH/RT)_per_s": 19.2}}, "400 °C": {"log10_of_the_rate_per_s": {"ωB97M-V": -6.6, "PBE0-D3(BJ)": -4.6, "r²SCAN-D4": -3.6, "ωB97M(2)": -6.1, "CCSD(T)": -6.4}, "spread_across_methods_in_powers_of_ten": 2.9, "in_ωB97M-V": {"set_by": "the products' parting", "ΔH_kJ_per_mol": 332, "log10_of_the_prefactor_of_exp(−ΔH/RT)_per_s": 19.2}}}, "species": [{"species": "LaCp2Ph", "name": "bis(cyclopentadienyl)(phenyl)lanthanum", "formula": "C16H15La", "spin": "singlet", "starts_relaxed": {"by the learned potential": 32, "by DFT, until clearly higher": 1}, "in_PBE0-D3(BJ)": {"bonds_to_the_centre": [{"ligand": "Cp", "count": 2, "binds": "by 5 of its 5 possible donor atoms", "distances_Å": {"La–C": [2.765, 2.782, 2.792, 2.807, 2.81]}, "sum_of_those_bonds'_orders": 1.11, "ligand's_intrinsic_charge_e": -0.36}, {"ligand": "Ph", "count": 1, "distances_Å": {"La–C": 2.447}, "bond_order": 0.77, "relaxed_force_constant_N_per_m": 136, "ligand's_intrinsic_charge_e": -0.36}], "angles_degrees": {"C–La–Cp": [104], "Cp–La–Cp": [131]}, "centre's_charge_e": {"intrinsic": 1.08, "Bader": 1.85}, "dipole_moment_D": 2.72, "highest_filled_level_eV": -6.18, "orbital_gap_eV": 4.84, "zero_point_energy_kJ_per_mol": 671.2, "entropy_at_298_K_J_per_mol_K": 546, "strongest_harmonic_infrared_bands_[cm⁻¹,km/mol]": [[270, 64], [709, 59], [785, 416], [1038, 77], [2922, 67]], "atoms_Å": "La 0.000 0.000 0.000; C 1.304 2.314 0.862; C 0.779 2.670 -0.395; C -0.627 2.722 -0.284; C -0.973 2.390 1.040; C 0.222 2.132 1.747; H 2.349 2.191 1.099; H 1.357 2.888 -1.282; H -1.318 2.997 -1.069; H -1.972 2.358 1.449; H 0.294 1.867 2.792; C -0.230 -2.528 1.176; C -1.154 -2.554 0.114; C -2.208 -1.667 0.427; C -1.931 -1.088 1.679; C -0.704 -1.615 2.139; H 0.686 -3.094 1.236; H -1.083 -3.172 -0.771; H -3.088 -1.487 -0.175; H -2.554 -0.379 2.204; H -0.223 -1.376 3.076; C 2.428 -0.783 -1.413; C 3.569 -1.197 -2.096; C 4.671 -1.597 -1.361; C 4.614 -1.579 0.030; C 3.462 -1.163 0.681; C 2.329 -0.750 -0.026; H 1.581 -0.464 -2.050; H 3.599 -1.204 -3.180; H 5.572 -1.922 -1.865; H 5.478 -1.895 0.604; H 3.452 -1.163 1.767"}}, {"species": "LaCp2", "name": "bis(cyclopentadienyl)lanthanum", "formula": "C10H10La", "spin": "doublet", "⟨S²⟩_in_ωB97M-V": 0.751, "starts_relaxed": {"by the learned potential": 32, "by DFT, until clearly higher": 2}, "in_PBE0-D3(BJ)": {"bonds_to_the_centre": [{"ligand": "Cp", "count": 1, "binds": "by 5 of its 5 possible donor atoms", "distances_Å": {"La–C": [2.745, 2.759, 2.76, 2.773, 2.783]}, "sum_of_those_bonds'_orders": 1.26, "ligand's_intrinsic_charge_e": -0.35}, {"ligand": "Cp", "count": 1, "binds": "by 5 of its 5 possible donor atoms", "distances_Å": {"La–C": [2.728, 2.752, 2.758, 2.793, 2.802]}, "sum_of_those_bonds'_orders": 1.25, "ligand's_intrinsic_charge_e": -0.35}], "angles_degrees": {"Cp–La–Cp": [129]}, "centre's_charge_e": {"intrinsic": 0.71, "Bader": 1.33}, "centre's_intrinsic_spin_population": 0.95, "dipole_moment_D": 2.79, "highest_filled_level_eV": -3.16, "orbital_gap_eV": 1.9, "zero_point_energy_kJ_per_mol": 436.6, "entropy_at_298_K_J_per_mol_K": 441, "strongest_harmonic_infrared_bands_[cm⁻¹,km/mol]": [[261, 32], [764, 126], [778, 149], [796, 33], [1033, 91]], "atoms_Å": "La 0.000 0.000 0.000; C 1.328 -2.401 0.289; C 1.629 -1.962 -1.016; C 0.455 -2.049 -1.793; C -0.576 -2.543 -0.972; C -0.040 -2.754 0.316; H 2.026 -2.481 1.109; H 2.596 -1.629 -1.365; H 0.362 -1.790 -2.837; H -1.592 -2.738 -1.283; H -0.574 -3.156 1.167; C 0.038 2.046 -1.839; C -0.129 2.722 -0.611; C 1.061 2.590 0.130; C 1.968 1.827 -0.629; C 1.338 1.495 -1.848; H -0.683 1.994 -2.641; H -1.011 3.268 -0.305; H 1.253 3.006 1.110; H 2.974 1.563 -0.339; H 1.782 0.935 -2.658"}}, {"species": "Ph", "name": "phenyl radical", "formula": "C6H5", "smiles": "[c]1ccccc1", "spin": "doublet", "⟨S²⟩_in_ωB97M-V": 0.759}], "notes_on_the_results": {"doubts": ["CCSD(T) is unsure for LaCp2, whose T1 diagnostic is 0.070."]}, "run_times": ["search over shapes, conformers and spins, with the learned potential OrbMol-v2, 3 runs (11 to 32 atoms): 17 to 322 s each on 4 vCPUs (AMD EPYC).", "PBE0-D3(BJ) relaxations and vibrations, in the DFT code, 2 runs (21 to 32 atoms): 525 to 840 s each on 16 vCPUs (AMD EPYC).", "single points in four functionals, with PBE0's charges and bond orders, in the DFT code, 2 runs (21 to 32 atoms): 377 to 489 s each on 16 vCPUs (AMD EPYC).", "PBE0-D3(BJ) relaxations and vibrations, in the DFT code (11 atoms): 28 s on 4 vCPUs (AMD EPYC).", "single points in four functionals, with PBE0's charges and bond orders, in the DFT code (11 atoms): 41 s on 4 vCPUs (AMD EPYC).", "PBE0 single points without and with spin–orbit coupling, in the DFT code (32 atoms): 52 s on 16 vCPUs (AMD EPYC).", "CCSD(T) in a triple-zeta basis, and MP2 in a quadruple-zeta one, in the DFT code (32 atoms): 106 s on one H200.", "PBE0 single points without and with spin–orbit coupling, in the DFT code (21 atoms): 123 s on 8 vCPUs (AMD EPYC).", "CCSD(T) in a triple-zeta basis, and MP2 in a quadruple-zeta one, in the DFT code (21 atoms): 235 s on one H100.", "PBE0 single points without and with spin–orbit coupling, in the DFT code (11 atoms): 17 s on 4 vCPUs (AMD EPYC).", "CCSD(T) in a triple-zeta basis, and MP2 in a quadruple-zeta one, in the DFT code (11 atoms): 76 s on 16 vCPUs (AMD EPYC).", "PBE0-D3(BJ) single points of the two unrelaxed fragments, in the DFT code (21 atoms): 57 s on 16 vCPUs (AMD EPYC)."]}